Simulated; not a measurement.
{"material": "amorphous SiO₂/largely crystalline HfO₂ with an oxide layer of 75% P and 25% Ti", "family": "dipole layers between amorphous silica and largely crystalline hafnia", "design": {"dopant": "P", "codopant": "Ti", "share": 25}, "added_cations_1e14_per_cm2": {"P": 5.44, "Ti": 1.81}, "method": "Learned potentials made this structure. NEP89 quenched the two films, and PET-MAD relaxed them, and then, with every mass set to 25 u, melted the middle of the stack at 5000 K, held it at 3200 K for 4.5 ps, cooled it to 1400 K in 9 ps and then to 100 K, and relaxed it. r²SCAN at 500 eV (PAW, Γ point, dipole correction) then relaxed it for up to 12 steps, towards 0.12 eV/Å. Atoms tagged 0 stayed where the potentials put them, and those tagged 2 moved as one body. The undoped stacks' and crystalline oxides' values were calculated beforehand in the DFT code, with the same PAW files. A threshold shift is the vacuum step of a blank, which is the same stack with a layer of HfO₂, less this stack's. Each film's order is measured by the strongest Bragg peak of its outermost 12 cations, which is 1 in a perfect crystal. With only that many atoms, even a glass has a sizeable peak by chance. They are mostly atoms that are held during the melt, so either film can be less ordered nearer the layer. A cell counts only if a chain of bonds to oxygen joins the silica to the hafnia. By our own rule, a bond is within 1.25 times the sum of two covalent radii, or 3.1 Å for Ag, Cd, Hg, Tl, Pb, Bi and Po. This test wasn't applied to the blank's cells, or to those of the check against measurements. In trials with P alone, no chain of bonds joined the silica to the hafnia in 3 of 16 cells. The shift of such a cell is that of two separate faces with the oxide between them, and not of a bonded gate stack.", "check_against_measurements": "This method missed its check: for six elements, differences between mean shifts were 0.32 V off, where 0.25 was allowed and predicting no change gives 0.44. That supports a large change's direction, and not its size. The other quantities are unchecked. No measured shift was compared for P. Measured with Ti alone, in other stacks: about +0.25 V for 1 nm of its oxide (Maeng et al., Applied Physics Letters 96, 082905, 2010).", "limits": "There is no silicon channel, gate metal or fixed charge, and the layer was put at the interface by hand. The potentials have no explicit long-range electrostatics. PET-MAD's energies favour large dipoles more than r²SCAN's do, so it probably exaggerates differences between layers. The slab's free faces can set its gap. The melt's height is fixed by an assumed volume for each oxide, which the added thickness mostly repeats.", "zero_of_the_shifts": "The blank only adds HfO₂ to HfO₂, which should shift nothing, yet its vacuum step lies 0.26 ± 0.05 V from that of the stack with no layer, for an unknown cause. So the zero of these shifts is unsure by about that much, and those from the blank were mostly more negative than the measured ones.", "threshold_shift_of_all_cells_V": {"mean": -0.419, "standard_error": 0.09, "cells": 112, "mean_from_the_stack_with_no_layer": -0.178}, "r2SCAN": {"vacuum_step_hafnia_less_silica_eV": -2.877, "slab_gap_eV": 2.567, "highest_filled_state_shares": {"O": 0.95, "Si": 0.05, "Hf": 0.0, "P": 0.0, "Ti": 0.0}, "lowest_empty_state_shares": {"O": 0.47, "Si": 0.0, "Hf": 0.52, "P": 0.0, "Ti": 0.01}, "threshold_shift_V": 1.203, "largest_force_left_eV_per_angstrom": 0.106, "dopants": {"P": {"effective_coordination_number": 3.91, "oxygen_bond_angstrom": 1.539, "share_of_its_oxygens_on_Si": 0.22, "share_of_its_oxygens_on_Hf": 0.57}, "Ti": {"effective_coordination_number": 3.94, "oxygen_bond_angstrom": 1.841, "share_of_its_oxygens_on_Si": 0.0, "share_of_its_oxygens_on_Hf": 0.43}}, "strongest_Bragg_peak_of_the_outermost": {"Hf": 0.91, "Si": 0.56}, "fewest_bonds_to_cut_to_part_the_films": 3, "Si_O_Si_bridges": 46, "oxygens_on_one_Si": 5, "O_O_bonds": 0}, "structure_from_the_learned_potentials": {"cell_angstrom": [10.5, 10.5, 30.0], "elements": "O O O Si O O O Si Si Si O O O O Si O O O O O O O O O O Si Si O O O Si Si O Si O O Si O O O Si Si Si O Si O O Si O O O O O O O O Si O Si O O Si Si O Si O Si Si O Si O O O Hf O O Hf O O Hf O O O Hf O O Hf Hf Hf O O Hf Hf O O O Hf Hf O O O O O O O Hf O Hf Hf Hf O O O O O O O Hf O O Hf O O Hf O Hf O O O Hf Hf O Hf O O O O O O O O Hf Hf O P Ti O O O P O O O O O O O O P P O O P O O O O Ti P O O", "tags": "100111011010110110000010100110101110001000001010011100100010110000110111221221111112122221112211212222122111121212221111221121111111212112222121111111111111111111111111111", "positions_angstrom": [[8.142, 10.288, 12.011], [8.244, 7.063, 5.103], [1.873, 1.411, 6.922], [5.212, 2.172, 11.428], [7.992, 0.045, 15.225], [2.38, 6.326, 10.121], [1.326, 9.439, 7.191], [6.945, 6.513, 10.594], [9.984, 2.723, 9.623], [7.905, 9.722, 8.398], [9.2, 2.065, 12.835], [9.821, 8.393, 6.381], [7.948, 7.726, 11.08], [3.981, 2.805, 12.259], [4.308, 3.884, 6.311], [4.768, 0.675, 10.889], [5.536, 3.184, 10.152], [9.495, 9.501, 8.728], [7.973, 9.884, 5.188], [5.726, 4.216, 5.588], [7.394, 2.097, 5.455], [3.8, 10.243, 7.416], [1.061, 2.549, 13.647], [7.485, 3.846, 7.504], [7.341, 5.896, 9.19], [7.238, 3.66, 5.892], [0.405, 1.994, 6.671], [0.7, 2.904, 10.641], [7.2, 5.418, 11.821], [1.698, 5.361, 7.658], [4.61, 7.941, 11.665], [2.68, 9.256, 8.039], [2.962, 3.775, 10.112], [3.244, 0.053, 10.832], [8.794, 1.779, 10.3], [7.784, 0.582, 7.517], [1.443, 4.853, 6.128], [3.001, 4.612, 5.617], [8.134, 6.13, 16.509], [8.394, 4.509, 5.113], [8.338, 4.94, 8.362], [3.43, 1.327, 7.312], [1.965, 6.646, 8.597], [0.536, 7.417, 8.654], [7.216, 9.184, 11.275], [4.382, 4.26, 7.915], [9.313, 4.208, 9.407], [0.031, 8.687, 7.784], [7.431, 8.528, 7.36], [2.502, 9.916, 9.507], [2.283, 1.221, 11.383], [6.704, 1.99, 12.086], [0.649, 3.451, 6.035], [0.347, 5.81, 5.324], [7.005, 9.72, 9.74], [4.195, 2.248, 6.224], [9.213, 5.822, 5.639], [9.158, 5.789, 7.266], [8.045, 5.644, 13.144], [9.852, 1.128, 5.791], [3.806, 6.663, 12.335], [2.286, 2.964, 11.424], [8.248, 0.815, 5.964], [3.086, 7.684, 7.978], [8.273, 8.459, 5.944], [10.147, 2.132, 8.067], [2.456, 5.96, 11.696], [4.215, 3.374, 9.239], [3.798, 1.894, 8.784], [8.184, 1.417, 11.749], [9.539, 2.316, 15.222], [5.431, 7.092, 10.482], [9.144, 0.97, 22.621], [5.221, 9.806, 23.322], [3.0, 5.266, 19.607], [3.947, 2.664, 24.52], [5.42, 6.127, 23.009], [8.243, 2.314, 20.05], [9.38, 7.836, 22.08], [4.502, 4.0, 19.754], [9.372, 7.594, 18.907], [5.136, 3.755, 17.954], [2.052, 0.088, 16.193], [2.84, 7.689, 24.266], [8.255, 5.601, 19.747], [1.052, 4.34, 22.827], [5.314, 2.594, 22.979], [7.774, 0.927, 24.158], [0.382, 6.336, 22.809], [3.109, 9.864, 20.846], [1.147, 2.291, 17.314], [6.946, 0.551, 20.522], [2.6, 4.343, 24.129], [3.401, 9.644, 24.715], [8.893, 3.891, 22.287], [7.194, 6.704, 22.009], [10.482, 2.538, 23.086], [2.046, 0.922, 20.297], [6.019, 8.075, 23.811], [6.869, 5.914, 24.507], [3.806, 4.247, 22.484], [6.334, 4.312, 22.602], [5.91, 8.822, 12.203], [8.734, 9.448, 24.12], [1.146, 8.284, 23.357], [9.972, 9.509, 18.563], [0.137, 4.305, 19.297], [2.849, 9.015, 17.153], [4.802, 3.593, 16.122], [7.995, 7.548, 23.681], [2.9, 0.689, 18.328], [9.143, 2.597, 24.639], [5.659, 10.386, 19.104], [1.469, 2.673, 24.692], [1.57, 6.098, 24.57], [1.124, 0.681, 23.151], [0.41, 0.7, 19.139], [7.831, 7.756, 20.354], [10.005, 9.226, 16.568], [5.763, 5.28, 20.465], [10.231, 9.777, 22.558], [3.874, 7.717, 22.608], [6.531, 9.261, 21.448], [1.606, 4.3, 20.609], [6.158, 10.484, 24.897], [9.45, 5.551, 18.081], [1.481, 8.601, 18.547], [0.654, 2.379, 21.114], [6.468, 8.027, 18.793], [2.293, 8.177, 20.38], [7.446, 4.104, 20.785], [6.425, 2.463, 15.875], [7.906, 4.24, 24.005], [7.411, 6.818, 14.181], [6.437, 0.866, 22.593], [1.281, 6.414, 21.063], [1.237, 6.962, 12.357], [6.668, 2.679, 24.488], [9.299, 5.973, 24.017], [3.824, 0.868, 22.644], [4.025, 5.955, 24.528], [9.828, 2.41, 18.727], [2.699, 1.063, 24.29], [8.484, 9.798, 19.984], [5.333, 8.995, 18.506], [8.05, 1.67, 16.134], [5.803, 2.556, 20.802], [3.441, 2.13, 16.297], [2.052, 4.506, 12.208], [7.256, 5.73, 15.355], [10.468, 0.3, 14.099], [2.948, 4.944, 15.964], [3.467, 9.073, 11.562], [4.928, 9.194, 17.026], [2.438, 7.409, 16.031], [9.655, 5.758, 12.921], [0.759, 5.837, 17.034], [1.031, 5.88, 14.592], [2.32, 1.393, 17.025], [10.299, 1.864, 13.938], [7.844, 4.575, 14.406], [8.858, 3.694, 17.53], [0.276, 6.685, 13.49], [5.822, 5.41, 15.674], [3.975, 8.344, 18.987], [0.645, 9.384, 20.818], [8.737, 0.936, 17.7], [9.457, 9.542, 14.933], [1.857, 5.967, 15.995], [10.114, 7.924, 14.022], [2.945, 2.724, 20.22]]}, "structure_after_r2SCAN": {"cell_angstrom": [10.5, 10.5, 30.0], "elements": "O O O Si O O O Si Si Si O O O O Si O O O O O O O O O O Si Si O O O Si Si O Si O O Si O O O Si Si Si O Si O O Si O O O O O O O O Si O Si O O Si Si O Si O Si Si O Si O O O Hf O O Hf O O Hf O O O Hf O O Hf Hf Hf O O Hf Hf O O O Hf Hf O O O O O O O Hf O Hf Hf Hf O O O O O O O Hf O O Hf O O Hf O Hf O O O Hf Hf O Hf O O O O O O O O Hf Hf O P Ti O O O P O O O O O O O O P P O O P O O O O Ti P O O", "tags": "100111011010110110000010100110101110001000001010011100100010110000110111221221111112122221112211212222122111121212221111221121111111212112222121111111111111111111111111111", "positions_angstrom": [[8.115, 10.218, 12.006], [8.244, 7.063, 5.103], [1.873, 1.411, 6.922], [5.236, 2.144, 11.427], [7.664, -0.101, 15.098], [2.311, 6.304, 10.143], [1.326, 9.439, 7.191], [6.805, 6.498, 10.502], [9.974, 2.715, 9.609], [7.905, 9.722, 8.398], [9.242, 1.985, 12.806], [9.821, 8.393, 6.381], [7.83, 7.663, 11.055], [4.029, 2.793, 12.275], [4.308, 3.884, 6.311], [4.754, 0.654, 10.896], [5.566, 3.138, 10.139], [9.495, 9.501, 8.728], [7.973, 9.884, 5.188], [5.726, 4.216, 5.588], [7.394, 2.097, 5.455], [3.8, 10.243, 7.416], [0.888, 2.42, 14.073], [7.485, 3.846, 7.504], [7.288, 5.911, 9.116], [7.238, 3.66, 5.892], [0.405, 1.994, 6.671], [0.734, 2.902, 10.574], [6.935, 5.339, 11.675], [1.698, 5.361, 7.658], [4.521, 7.928, 11.651], [2.68, 9.256, 8.039], [3.022, 3.803, 10.109], [3.224, 0.054, 10.845], [8.821, 1.739, 10.304], [7.784, 0.582, 7.517], [1.443, 4.853, 6.128], [3.001, 4.612, 5.617], [7.632, 5.666, 16.414], [8.394, 4.509, 5.113], [8.338, 4.94, 8.362], [3.43, 1.327, 7.312], [1.965, 6.646, 8.597], [0.536, 7.417, 8.654], [7.154, 9.144, 11.255], [4.382, 4.26, 7.915], [9.281, 4.2, 9.433], [0.031, 8.687, 7.784], [7.431, 8.528, 7.36], [2.503, 9.927, 9.51], [2.285, 1.245, 11.412], [6.728, 1.942, 12.076], [0.649, 3.451, 6.035], [0.347, 5.81, 5.324], [6.986, 9.717, 9.732], [4.195, 2.248, 6.224], [9.213, 5.822, 5.639], [9.158, 5.789, 7.266], [7.761, 5.47, 13.015], [9.852, 1.128, 5.791], [3.7, 6.663, 12.339], [2.308, 2.962, 11.35], [8.248, 0.815, 5.964], [3.086, 7.684, 7.978], [8.273, 8.459, 5.944], [10.147, 2.132, 8.067], [2.374, 5.907, 11.709], [4.257, 3.361, 9.225], [3.798, 1.894, 8.784], [8.198, 1.351, 11.737], [9.126, 2.16, 15.237], [5.298, 7.112, 10.416], [8.479, 0.518, 22.503], [4.556, 9.354, 23.204], [2.402, 4.795, 19.44], [3.282, 2.212, 24.402], [4.755, 5.675, 22.891], [7.658, 1.872, 20.0], [8.743, 7.374, 21.972], [3.915, 3.546, 19.511], [8.821, 7.137, 18.812], [4.699, 3.582, 17.75], [1.606, -0.235, 16.134], [2.175, 7.237, 24.148], [7.634, 5.161, 19.633], [0.387, 3.888, 22.709], [4.649, 2.142, 22.861], [7.109, 0.475, 24.04], [-0.282, 5.884, 22.691], [2.552, 9.391, 20.774], [0.681, 1.902, 17.363], [6.391, 0.106, 20.432], [1.935, 3.891, 24.011], [2.736, 9.192, 24.597], [8.239, 3.44, 22.185], [6.553, 6.226, 21.892], [9.817, 2.086, 22.968], [1.5, 0.462, 20.248], [5.354, 7.623, 23.693], [6.204, 5.462, 24.389], [3.141, 3.795, 22.366], [5.67, 3.86, 22.484], [5.843, 8.784, 12.182], [8.069, 8.996, 24.002], [0.481, 7.832, 23.239], [9.426, 9.064, 18.458], [-0.446, 3.899, 19.262], [2.302, 8.652, 17.101], [4.32, 3.279, 15.932], [7.33, 7.096, 23.563], [2.386, 0.236, 18.312], [8.478, 2.145, 24.521], [5.114, 9.915, 19.036], [0.804, 2.221, 24.574], [0.906, 5.646, 24.452], [0.459, 0.229, 23.033], [-0.131, 0.226, 19.086], [7.259, 7.289, 20.248], [9.531, 8.891, 16.474], [5.093, 4.811, 20.36], [9.566, 9.325, 22.44], [3.209, 7.265, 22.49], [5.998, 8.802, 21.376], [1.068, 3.856, 20.527], [5.493, 10.032, 24.779], [8.901, 5.098, 17.989], [0.926, 8.182, 18.479], [0.05, 1.933, 20.998], [5.904, 7.561, 18.704], [1.725, 7.721, 20.301], [6.8, 3.669, 20.666], [5.974, 2.187, 15.772], [7.241, 3.788, 23.887], [7.084, 6.566, 14.114], [5.772, 0.414, 22.475], [0.746, 5.954, 21.014], [1.07, 6.792, 12.386], [6.003, 2.227, 24.37], [8.634, 5.521, 23.899], [3.159, 0.416, 22.526], [3.36, 5.503, 24.41], [9.306, 1.952, 18.74], [2.034, 0.611, 24.172], [7.924, 9.348, 19.897], [4.772, 8.534, 18.427], [7.631, 1.486, 16.114], [5.192, 2.109, 20.659], [3.019, 1.795, 16.402], [2.034, 4.42, 12.224], [6.835, 5.38, 15.17], [10.209, 0.166, 14.211], [2.454, 4.591, 15.878], [3.398, 9.085, 11.601], [4.38, 8.754, 16.955], [1.9, 7.032, 16.027], [9.359, 5.646, 12.747], [0.223, 5.382, 16.944], [0.551, 5.591, 14.518], [1.861, 1.028, 17.024], [10.096, 1.741, 14.094], [7.518, 4.311, 14.186], [8.299, 3.215, 17.491], [-0.024, 6.515, 13.398], [5.387, 5.043, 15.37], [3.418, 7.894, 18.915], [0.079, 8.921, 20.766], [8.236, 0.558, 17.638], [9.099, 9.38, 14.83], [1.339, 5.587, 15.931], [9.843, 7.772, 13.913], [2.378, 2.277, 20.119]]}, "notes_on_the_results": {"note": "This is one small cell. Its step scatters from cell to cell by 0.6 to 1.2 V, depending on the layer, so only the mean of many is a prediction. A state's shares are as the DFT code divides it among the atoms, and another division would give other shares. In 32 of the 112 cells in the mean, cutting 3 bonds or fewer would part the two films. The other 80 have a mean shift of −0.44 ± 0.11 V."}, "run_times": ["melt and quench of 2 cells with the learned potential PET-MAD, 64 runs (171 atoms): 2,286 to 6,537 s each on 4 vCPUs (AMD EPYC, Intel Xeon).", "r²SCAN relaxation, 127 runs (171 atoms): 95 to 1,172 s each on 16 vCPUs (AMD EPYC, Intel Xeon).", "HSE06 single point, 3 runs (171 atoms): 509 to 821 s each on 16 vCPUs (AMD EPYC, Intel Xeon)."]}